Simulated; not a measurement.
{"formula": "Cs2KTe3", "space_group": "Cmcm", "property": "orbital make-up of the electronic states", "method": {"name": "r²SCAN+rVV10, with Löwdin's projections of the states", "program": "our DFT code", "known_error": "In our tests on 61 crystals, our DFT code and VASP agreed within 0.05 eV on a centre and 1 point on a share nine times in ten, but another choice of orbitals often changes a share by 10 to 60% of itself, and typically moves a centre by 0.1 eV, or by 0.3 for an early metal's d and 0.7 for a metal's p."}, "notes": ["Our DFT code projects the states on free atoms' orbitals, made orthogonal by Löwdin's method, and our own script averages over energy, so counts and shares are approximate.", "A shell's centre is the mean energy of the middle 80% of its filled states, over all its element's atoms, and its marks are the means around their 10% and 90% points. Its count includes its share of the bonds, so a formally empty shell has one too.", "Energies are from the Fermi level, and states are counted down to −17 eV. A shell may have gaps between its marks, so its centre is a mean and needn't be a level. Weight in a distant band can pull a mark far out, and the centre too.", "Densities of states are of both spins, and are converged to about 5%, except beside narrow peaks and in dips. Those at the Fermi level are averaged over about 0.1 eV, so beside a steep edge they take in its tail.", "The empty d shells of Cs and K aren't projected on, though those of Ca, Sr and Ba are. So the other atoms' figures take in part of that weight, and can read up to about a fifth higher than they would beside one of those three.", "The rest of the states lies in shells that aren't named, such as most elements' outer s, or in no orbital, as between the atoms. Most metals' empty p shells aren't projected on, so their neighbours' counts and shares take in part of that weight.", "These states are calculated without spin–orbit coupling, which would split Cs 5p and Te 5p."], "structure": {"cell": {"a": 17.331, "b": 10.816, "c": 6.07}, "sites": [["Cs", "8g", 0.1668, 0.1728, 0.25], ["K", "4c", 0, 0.6338, 0.25], ["Te", "4c", 0, 0.957, 0.25], ["Te", "8e", 0.3393, 0, 0]], "relaxed_in": "r²SCAN+rVV10", "starting_structure": "a calculated one from the Alexandria database"}, "values": {"filled_shells": {"Cs 5p": {"electrons_per_atom": 6.0, "centre_eV": -9.05, "lower_mark_eV": -9.3, "upper_mark_eV": -8.9}, "K 3p": {"electrons_per_atom": 6.0, "centre_eV": -14.41, "lower_mark_eV": -14.5, "upper_mark_eV": -14.4}, "Te 5s": {"electrons_per_atom": 1.9, "centre_eV": -10.4, "lower_mark_eV": -11.6, "upper_mark_eV": -8.2}, "Te 5p": {"electrons_per_atom": 4.8, "centre_eV": -1.76, "lower_mark_eV": -4.0, "upper_mark_eV": -0.5}}, "states_at_the_fermi_level_per_eV_per_atom": null, "mean_states_per_eV_per_atom_in_ranges_from_the_fermi_level": {"−1.5 to 0 eV": null, "−0.3 to 0 eV": null, "0 to 0.3 eV": null, "0 to 1.5 eV": null}, "shares_at_the_fermi_level_percent": {"Te 5p": 95, "Te 5s": 1, "the rest": 4}, "states_at_the_fermi_level_per_eV_per_atom_of_its_element": null}, "ground_state": {"method": "r²SCAN+rVV10", "program": "our DFT code", "energy_above_hull_meV_per_atom": 79, "magnetic_order": "none"}, "notes_on_the_results": {"notes": ["No value is given for the states at the Fermi level, or for the mean density of states from −1.5 to 0 eV, from −0.3 to 0 eV, from 0 to 0.3 eV or from 0 to 1.5 eV, since the k-mesh may be too coarse for them.", "Unaveraged, the density of states per eV and atom is under 0.002, as in a gap or a very light band, from about −0.07 to +0.18 eV."]}, "run_times": {"this_property": ["Our DFT code, r²SCAN+rVV10 single point with density of states (12 atoms, 96 k-points, 539-point k-mesh for the density of states): 1.9 min on 16 vCPUs (Intel Xeon)."]}}